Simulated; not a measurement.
{"formula": "BiSnSbO6", "space_group": "P-31c", "property": "doping limits", "method": {"name": "r²SCAN supercells of the charged native defects, at one k-point, corrected for their size, and set against HSE06's band edges", "program": "VASP 6.6.1, with our DFT code for the band edges and the permittivity, and pydefect 0.10.1 for the correction", "known_error": "Where two crystals' limits differed by 0.75 eV or more, the one with the lower value had reached the higher measured carrier density in 26 of 26 p-type pairs, mostly against three oxides, and 36 of 47 n-type ones, and in wide gaps the limits can be too hopeful by 0.7 eV or more."}, "notes": ["The limits are from vacancies of Bi, Sn, Sb and O; interstitial Bi, Sn, Sb and O; the antisites O on Bi, O on Sb, O on Sn, Bi on O, Bi on Sn, Sb on O, Sb on Bi, Sb on Sn, Sn on O, Sn on Bi, Bi on Sb and Sn on Sb. Net charges are in brackets, with any spin. With its electrons paired, each is taken at its usual charges, or, if it has none, at growing charges of both signs, up to one that is too great for it, and beyond 4 only as far as its ions' full charges lead. Unpaired electrons are tried where one of those states has a level for them. A listed state needn't be the defect's stable one anywhere in the gap, and at a high charge may include carriers that the host traps beside it. The supercell has 72 atoms, and its images lie 9.9 Å apart. There, at one mean-value k-point, away from Γ, VASP relaxed 148 defect structures with PBEsol, and then, with r²SCAN, each defect's best at each charge that it held. A relaxation stops, often at its first step in the second functional, once it is predicted to gain under 4 meV more in the first or 8 meV in the second, and that gain is counted. One that runs out of steps may have up to 50 meV left. The size correction (after Kumagai and Oba) uses a static permittivity of 23 to 24 by axis.", "A limit is the Fermi level at which the first of these native defects costs nothing, and says nothing of whether a dopant dissolves or is shallow.", "The remaining notes are on the crystal's structure and ground state.", "With spin–orbit coupling a gap in r²SCAN is usually too narrow, so it needn't be nearer the real one than the gap without."], "caution": "Some of these results are doubtful; see the notes after them.", "structure": {"cell": {"a": 5.359, "c": 9.925}, "sites": [["Bi", "2b", 0, 0, 0], ["Sn", "2c", "1/3", "2/3", 0.25], ["Sb", "2d", "2/3", "1/3", 0.25], ["O", "12i", 0.0104, 0.3699, 0.6395]], "relaxed_in": "r²SCAN", "starting_structure": "a calculated one from the Alexandria database"}, "values": {"host_band_gap_eV": 3.44, "p_type_limit_above_valence_band_eV": 1.58, "n_type_limit_below_conduction_band_eV": 0.74, "growth_for_these_limits": "the best for each doping"}, "ground_state": {"method": "r²SCAN", "program": "our DFT code", "energy_above_hull_meV_per_atom": 29, "magnetic_order": "none"}, "notes_on_the_results": {"notes": ["Aligned by the mean electrostatic potential, HSE06's valence-band top lies 0.48 eV below r²SCAN's, and its conduction-band bottom 0.21 eV above r²SCAN's, whose gap is 2.75 eV with the supercell's settings. These values leave out spin–orbit coupling, which narrows the ground state's gap by 0.38 eV. The chemical potentials are bounded by the crystal's competing phases, calculated in our DFT code with r²SCAN at 0 K, and by O₂ at 1000 K and 1 bar, with free energies from CODATA and the NIST-JANAF tables. Any lower form of its own formula is ignored. These energies put the crystal 29 meV per atom above its competing phases of other formulas, which is within the functional's error, so it is taken as level with them, which narrows the chemical potentials' range or fixes them.", "p-type limit: 1.58 eV, counted from the valence-band top into the gap. With the Fermi level there, Sb on Sn (+) costs nothing. This is with chemical potentials, counted from the elements at 0 K, of −1.73 eV for Bi, −3.41 eV for Sn, −2.97 eV for Sb and −1.10 eV for O, in equilibrium with O₂ gas at 1000 K and 1 bar, solid SnO₂ from the Materials Project, solid BiSbO₄ from the Materials Project and solid Bi₂Sn₂O₇ from OQMD. The limit depends on how stable solid Bi₂Sn₂O₇ really is, for which only a predicted structure was used.", "In that growth, with the Fermi level at the valence-band top, the formation energies, in the order in which the donors would pin it, are −1.58 eV for Sb on Sn (+), −2.09 eV for interstitial Sn (4+), −2.13 eV for interstitial Sb (5+), −0.62 eV for interstitial Bi (3+), −1.40 eV for Sb on O (7+), −0.37 eV for the O vacancy (2+), −0.72 eV for interstitial Bi (4+, spin 1/2), −0.79 eV for interstitial Bi (5+), −0.69 eV for Bi on O (5+), −0.66 eV for Sb on O (6+, spin 1/2), −0.43 eV for interstitial Sb (4+, spin 1/2), −0.45 eV for Sn on O (6+), −0.09 eV for Sb on O (5+), 0.01 eV for Bi on Sn (+), 0.35 eV for Sn on O (5+, spin 1/2), 0.59 eV for Bi on O (4+, spin 1/2), 0.34 eV for Sb on Bi (2+), 0.60 eV for interstitial Sn (3+, spin 1/2), 0.87 eV for Sn on O (4+), 0.70 eV for interstitial Sb (3+), 1.41 eV for Sb on O (4+, spin 1/2), 0.49 eV for Sn on Bi (+), 1.68 eV for Bi on O (3+), 2.62 eV for Sn on O (3+, spin 1/2), 2.74 eV for Sb on O (3+), 1.34 eV for the O vacancy (+, spin 1/2), 2.72 eV for interstitial Sn (2+), 1.43 eV for Sb on Bi (+, spin 1/2), 3.91 eV for Bi on O (2+, spin 1/2), 4.30 eV for Sn on O (2+), 8.79 eV for O on Sn (4+), 7.12 eV for O on Bi (3+, spin 1), 5.16 eV for Sb on O (2+, spin 1/2), 9.02 eV for O on Sb (3+), 9.80 eV for O on Sn (3+, spin 1/2), 8.98 eV for O on Sn (2+), 9.69 eV for O on Sb (2+, spin 1/2), 5.86 eV for Bi on O (+), 6.66 eV for Sb on O (+), 6.98 eV for Sn on O (+, spin 1/2), 9.04 eV for O on Sn (+, spin 3/2), 9.73 eV for O on Bi (+) and 10.21 eV for O on Sb (+, spin 1). Where a defect costs more at a greater charge, by these energies it never takes that charge with the Fermi level in the gap. Sb on Sn (+) has 6 O at 2.01 Å, where Sn had 6 O at 2.07 Å.", "n-type limit: 0.74 eV, counted from the conduction-band bottom into the gap. With the Fermi level there, Sn on Sb (−) costs nothing. This is with chemical potentials, counted from the elements at 0 K, of −0.47 eV for Bi, −1.52 eV for Sn, −0.45 eV for Sb and −2.04 eV for O, in equilibrium with solid SnO₂ from the Materials Project, solid BiSbO₄ from the Materials Project, solid Sb₂O₃ from the Materials Project and solid BiSb₃O₈ from our own calculations. The limit depends on how stable solid BiSb₃O₈ really is, for which only a predicted structure was used.", "In that growth, with the Fermi level at the conduction-band bottom, the formation energies, in the order in which the acceptors would pin it, are −0.74 eV for Sn on Sb (−), −1.70 eV for the Sn vacancy (4−), −1.36 eV for O on Sn (6−), −0.84 eV for the Sb vacancy (5−), −0.30 eV for the Bi vacancy (3−), −0.34 eV for O on Sb (7−), 0.12 eV for Bi on Sb (2−), 0.91 eV for O on Sb (6−, spin 1/2), 0.87 eV for O on Sn (5−, spin 1/2), 0.57 eV for interstitial O (2−), 0.36 eV for Bi on Sn (−), 1.57 eV for the Sb vacancy (4−, spin 1/2), 0.44 eV for Sn on Bi (−), 1.50 eV for the Sn vacancy (3−, spin 1/2), 2.55 eV for O on Sb (5−), 2.08 eV for O on Sn (4−), 0.53 eV for Sb on Sn (−), 3.78 eV for O on Bi (5−), 3.94 eV for O on Sb (4−, spin 1/2), 4.38 eV for O on Bi (4−, spin 1/2), 3.81 eV for O on Sn (3−, spin 1/2), 1.60 eV for Bi on Sb (−, spin 1/2), 4.86 eV for O on Bi (3−), 5.88 eV for O on Sb (3−), 5.30 eV for O on Bi (2−, spin 1/2), 2.77 eV for interstitial O (−, spin 1/2), 5.61 eV for O on Sn (2−), 5.70 eV for Sn on O (2−), 7.76 eV for O on Sb (2−, spin 1/2), 4.43 eV for Sb on O (−), 5.04 eV for Bi on O (−), 6.25 eV for Sn on O (−, spin 1/2), 7.48 eV for O on Bi (−, spin 1), 8.24 eV for O on Sn (−, spin 1/2) and 10.53 eV for O on Sb (−, spin 1). For a lower form of O on Sb (5−) there is only a rough estimate from PBEsol, by which it would pin the Fermi level later. Sn on Sb (−) has 6 O at 2.06 Å, where Sb had 6 O at 1.99 Å.", "HSE06 often falls short in a gap this wide. DD-RSH-CAM, a hybrid whose exact exchange follows the crystal's screening in r²SCAN, puts the band edges 4.2 eV apart, by our DFT code and without spin–orbit coupling. In oxides that is often 0.5 eV or more too wide. With its edges in place of HSE06's, the same defects would give a p-type limit of 2.11 eV and an n-type limit of 0.99 eV. In our tests on four oxides and nitrides, published n-type limits lay within about 0.2 eV of DD-RSH-CAM's, and three p-type ones between the two hybrids'.", "O on Bi (2+) is left out, since it doesn't hold that charge here, and takes electrons from the valence band or from distant atoms. Bi on O (3−), Bi on O (2−), Sb on O (3−), Sb on O (2−), Sn on O (4−), Sn on O (3−), Sn on Sb (3−) and Sn on Sb (2−) are left out, since each doesn't hold that charge here, and gives electrons to the conduction band or to distant atoms. Whether a defect holds a charge was tested only in PBEsol or r²SCAN, so a state that is left out might be held with the Fermi level between r²SCAN's band edge and HSE06's. A hole or an electron in a wide orbital that is made of a band's own states is taken to move with that band's edge from r²SCAN to HSE06. The formation energies above include that change, which is 0.96 eV for O on Bi (+), 0.48 eV for O on Sb (+, spin 1), 0.48 eV for O on Sb (2+, spin 1/2), 0.96 eV for O on Sn (2+), 0.96 eV for O on Sn (4+), 1.92 eV for O on Sn (3+, spin 1/2), 0.96 eV for O on Sn (+, spin 3/2), 0.48 eV for the Sn vacancy (3−, spin 1/2) and 0.21 eV for O on Bi (4−, spin 1/2).", "The remaining notes are on the crystal's structure and ground state.", "Without spin–orbit coupling, a wide gap in r²SCAN of an oxide of Bi is typically within about 10% of the measured edge of absorption."]}, "run_times": {"this_property": ["Our DFT code, r²SCAN single point (18 atoms, 48 k-points): 13 s on 4 vCPUs (AMD EPYC).", "Our DFT code, HSE06 single point (18 atoms, 48 k-points): 42 s on 16 vCPUs (AMD EPYC).", "Our DFT code, r²SCAN single point with band energies (18 atoms, 75 k-points, bands at 4 k-points): 10 s on 4 vCPUs (AMD EPYC).", "Our DFT code, r²SCAN DFPT Γ-point phonons, permittivity and Born charges with their ground state (18 atoms, 48 k-points, further k-points of its own for the field's response): 47 s on 16 vCPUs (AMD EPYC).", "pydefect, finite-size charge corrections, 231 runs: 2 to 4 s each on 4 vCPUs, summing to 8.7 min.", "Our DFT code, r²SCAN DFPT permittivity and Born charges with their ground state (18 atoms, 48 k-points, further k-points of its own for the field's response): 30 s on 16 vCPUs (AMD EPYC).", "Our DFT code, RPA@r²SCAN dielectric matrix at one q-point with its ground state (18 atoms, 4 k-points, 1,030 empty bands, 150 eV screening cutoff): 18 s on 16 vCPUs (AMD EPYC).", "Our DFT code, DD-RSH-CAM single point (18 atoms, 48 k-points): 35 s on 16 vCPUs (AMD EPYC).", "Its runs, timed or not, include those on the perfect crystal, and any on an element, but not those behind its hull of competing phases."]}}